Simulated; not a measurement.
{"formula": "Zr2NiP2", "space_group": "P6_3/mmc", "property": "electric field gradients and quadrupole couplings", "method": {"name": "r²SCAN", "program": "our DFT code", "known_error": "In our tests on 74 crystals, 83 quadrupole couplings of various elements lay typically 10% from the measured ones, and within 25% four times in five, though small ones can be far off."}, "notes": ["The gradients are for atoms at rest. Vzz is the tensor's principal value of largest size. A coupling is the size of eQVzz/h, for the isotope's tabulated quadrupole moment Q (Stone, IAEA, INDC(NDS)-0833, 2021). A site's number counts its element's sites in the structure's order.", "The gradient at Ni is less sure than the known error says. In our repeats of gradients over 0.3 × 10²¹ V/m² that passed our other checks, our DFT code's and VASP's sizes differed by over a quarter at 17 of 48 sites of Ni and 12 of 44 of Ir, against 4% of all others."], "caution": "Some of these results are doubtful; see the notes after them.", "structure": {"cell": {"a": 3.753, "c": 13.161}, "sites": [["Zr", "4f", "1/3", "2/3", 0.6102], ["Ni", "2b", 0, 0, 0.25], ["P", "2a", 0, 0, 0], ["P", "2c", "1/3", "2/3", 0.25]], "relaxed_in": "r²SCAN", "starting_structure": "a calculated one from the Materials Project"}, "values": {"sites": {"Zr": {"Vzz_1e21_V_per_m2": -0.57, "asymmetry": 0.0, "isotope": "91Zr", "quadrupole_coupling_size_MHz": 2.41, "highest_NQR_line_MHz": 0.722}, "Ni": {"Vzz_1e21_V_per_m2": 0.04}, "P1": {"Vzz_1e21_V_per_m2": 1.1, "asymmetry": 0.0}, "P2": {"Vzz_1e21_V_per_m2": 1.17, "asymmetry": 0.0}}}, "ground_state": {"method": "r²SCAN", "program": "our DFT code", "energy_above_hull_meV_per_atom": 0, "magnetic_order": "none"}, "notes_on_the_results": {"notes": ["By Löwdin's projections, Ni's d orbitals hold 8.91 electrons, and dxy + dx²−y² − (dxz + dyz)/2 − dz² is −0.17, with z along the axis of Vzz. These counts move charge from anions to cations, so they compare only between sites with like neighbours, and to about 0.03 electron. A positive imbalance makes Vzz more positive, but uneven p orbitals, which aren't counted, often outweigh it.", "At Zr, P1 and P2, a coarser mesh of k-points may change the gradient by up to a quarter, or by 0.04 × 10²¹ V/m² where it is small.", "At Ni the asymmetry comes out as 0.00, with Vzz along c, and 61Ni's coupling and highest NQR line as 0.146 and 0.073 MHz. Only Vzz is given as a value, and it shows only that the gradient is near zero, since in a metal so small a one may be mostly the k-mesh's noise."]}, "run_times": {"this_property": ["Our DFT code, r²SCAN single point with electric field gradients (10 atoms, 3,388 k-points): 7 s on 16 vCPUs (AMD EPYC).", "Our DFT code, r²SCAN single point with electric field gradients (10 atoms, 1,445 k-points): 12 s on 4 vCPUs (AMD EPYC).", "Our DFT code, r²SCAN single point (10 atoms, 676 k-points): 10 s on 4 vCPUs (AMD EPYC).", "Together these used 3.3 vCPU-minutes."]}}